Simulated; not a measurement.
{"formula": "Na2PbTcCl8", "space_group": "P2/m", "property": "orbital make-up of the electronic states", "method": {"name": "r²SCAN+rVV10, with Löwdin's projections of the states", "program": "our DFT code", "known_error": "In our tests on 61 crystals, our DFT code and VASP agreed within 0.05 eV on a centre and 1 point on a share nine times in ten, but another choice of orbitals often changes a share by 10 to 60% of itself, and typically moves a centre by 0.1 eV, or by 0.3 for an early metal's d and 0.7 for a metal's p."}, "notes": ["Our DFT code projects the states on free atoms' orbitals, made orthogonal by Löwdin's method, and our own script averages over energy, so counts and shares are approximate.", "A shell's centre is the mean energy of the middle 80% of its filled states, over all its element's atoms, and its marks are the means around their 10% and 90% points. Its count includes its share of the bonds, so a formally empty shell has one too.", "Energies are from the valence-band top, and states are counted down to −12 eV, or −17 for Pb 6s, Pb 6p and Cl 3p. A shell may have gaps between its marks, so its centre is a mean and needn't be a level. Weight in a distant band can pull a mark far out, and the centre too.", "The shares of the highest filled and the lowest empty state are means over any states that are degenerate with them. Those within 0.3 eV can differ, since a flatter band nearby can outweigh that state.", "The rest of the states lies in shells that aren't named, such as most elements' outer s, or in no orbital, as between the atoms. Most metals' empty p shells aren't projected on, so their neighbours' counts and shares take in part of that weight.", "These states are calculated without spin–orbit coupling, which would split Pb 6p.", "The remaining notes are on the crystal's structure and ground state.", "Without a U, the gap in r²SCAN+rVV10 of a compound with moments on an open d shell can be several times too narrow.", "r²SCAN+rVV10 can choose the wrong magnetic order, or give one to a crystal that really has none."], "structure": {"cell": {"a": 6.058, "b": 8.207, "c": 6.325, "beta": 90.9}, "sites": [["Na", "2i", 0, 0.2541, 0], ["Pb", "1g", 0.5, 0, 0.5], ["Tc", "1h", 0.5, 0.5, 0.5], ["Cl", "2m", 0.2304, 0, 0.148], ["Cl", "2n", 0.2773, 0.5, 0.1898], ["Cl", "4o", 0.2713, 0.296, 0.6451]], "relaxed_in": "r²SCAN+rVV10", "starting_structure": "a calculated one from the Alexandria database"}, "values": {"filled_shells": {"Pb 6s": {"electrons_per_atom": 2.0, "centre_eV": -6.41, "lower_mark_eV": -8.2, "upper_mark_eV": -0.7}, "Pb 6p": {"electrons_per_atom": 1.2, "centre_eV": null, "lower_mark_eV": null, "upper_mark_eV": -1.9}, "Tc 4d": {"electrons_per_atom": 5.1, "centre_eV": -3.61, "lower_mark_eV": -5.1, "upper_mark_eV": -0.9}, "Cl 3p": {"electrons_per_atom": 5.5, "centre_eV": -2.58, "lower_mark_eV": -4.7, "upper_mark_eV": -1.1}}, "shares_within_0.3_eV_of_the_valence_band_top_percent": {"Cl 3p": 80, "Pb 6s": 14, "Tc 4d": 4, "Pb 6p": 1, "the rest": 1}, "shares_within_0.3_eV_of_the_conduction_band_bottom_percent": {"Tc 4d": 76, "Cl 3p": 20, "Pb 6p": 1, "Pb 6s": 1, "the rest": 2}, "shares_of_the_highest_filled_state_percent": {"Cl 3p": 80, "Pb 6s": 15, "Tc 4d": 3, "the rest": 1}, "shares_of_the_lowest_empty_state_percent": {"Tc 4d": 76, "Cl 3p": 17, "Pb 6p": 2, "Pb 6s": 1, "the rest": 4}}, "ground_state": {"method": "r²SCAN+rVV10", "program": "our DFT code", "energy_above_hull_meV_per_atom": 79, "magnetic_order": "antiferromagnetic"}, "notes_on_the_results": {"notes": ["Part of Pb 6p lies far down, among the s bands, which pull its lower mark down to −14.8 eV, and can pull its centre too, which comes out at −4.95 eV, so neither is given as a value."]}, "run_times": {"this_property": ["Our DFT code, r²SCAN+rVV10 single point with density of states (24 atoms, 4×4×4 k-mesh, 8×8×8 k-mesh for the density of states, spin-polarised): 2.9 min on 16 vCPUs (Intel Xeon)."]}}